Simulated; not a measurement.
{"formula": "ScZrNi", "space_group": "Cm", "property": "magnetic ground state among collinear orders", "method": {"name": "r²SCAN", "program": "dft", "known_error": "On metals with no moment on V to Ni or in an f shell in our tests, it told rightly whether a magnet has a net moment or is an antiferromagnet in 4 of 7, gave moments to 7 of 18 that have no magnetic order, and made weak magnets' moments several times too large. Its competing phases and elements may have used any of our builds. Put on one zero, their energies agreed within 0.13 meV per atom in nine of ten, but about one magnetic run in fifty ended in another state."}, "notes": ["The moments are spins alone, and a site's is that within a sphere whose radius is about 0.4 of its atom's shortest bond.", "A label such as Sc1 counts that element's sites, in the structure's order.", "The polarisation is averaged over about 0.1 eV.", "Moments that are too large can reverse the polarisation's sign, as they do in iron.", "In our tests r²SCAN made most magnetic metals' net moments too large, a few by over half. A weak moment can be several times too large, and even a large one may not be real."], "caution": "Some of these results are doubtful; see the notes after them.", "structure": {"cell": {"a": 11.31, "b": 3.319, "c": 7.419, "beta": 124.89}, "sites": [["Sc", "2a", 0, 0, 0], ["Sc", "2a", 0.4349, 0, 0.317], ["Zr", "2a", 0.1838, 0, 0.7636], ["Zr", "2a", 0.7559, 0, 0.4567], ["Ni", "2a", 0.4608, 0, 0.7004], ["Ni", "2a", 0.7204, 0, 0.062]], "relaxed_in": "r²SCAN", "starting_structure": "a calculated one from the Alexandria database"}, "values": {"magnetic_order": "ferromagnetic", "kind_of_order_is_decided_in_this_method": false, "net_moment_μB_per_formula_unit": 0.46, "magnetisation_T": 0.094, "site_moments_μB": {"Sc1": 0.13, "Sc2": 0.1, "Zr1": 0.05, "Zr2": 0.03, "Ni1": 0.04, "Ni2": 0.1}, "spin_polarisation_at_fermi_level_percent": 11, "list_of_orders": [{"order": "parallel spins", "energy_meV_per_magnetic_atom": 0}, {"order": "no moments", "energy_meV_per_magnetic_atom": 9.3}]}, "ground_state": {"method": "r²SCAN", "program": "dft", "energy_above_hull_meV_per_atom": 70}, "notes_on_the_results": {"notes": ["By their coarse meshes of k-points, the list's energies can be several meV off.", "The crystal lies 70 meV per atom above another structure of this formula, one built by analogy with a form of ScNiSn, in space group Pnma.", "The magnetic order is undecided, since a rougher run with opposed spins, which are slight within the atomic spheres, ended near or below parallel spins and wasn't followed up. The values are for the lowest of the other states. DFT often gives a metal weak moments that the real one lacks, so this one's may not be real.", "No state is clearly lower than this one, of those found from seven collinear starts. The list's distances and energies, per magnetic atom, are from rougher runs with fewer k-points, on the structure relaxed from parallel spins. With the two compared states relaxed and with the full k-points, the best other state lies 4.6 meV per magnetic atom higher. One rougher run, whose opposed spins are slight within the atomic spheres, ended 1.1 meV per magnetic atom above parallel spins, and isn't counted among the other states. So parallel spins may lead by less or not at all. The atoms that count as magnetic here are all of the Sc and half of the Ni."]}}